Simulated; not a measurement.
{"formula": "Ba3PtO5", "space_group": "P4/mbm", "property": "relaxed structure and formation energy", "method": {"name": "r²SCAN", "program": "our DFT code", "known_error": "On oxides and halides in our tests, it missed measured formation enthalpies by 0.07 eV per atom and volumes by 1% on average. Its competing phases and elements may have used any of our builds. Put on one zero, their energies agreed within 0.13 meV per atom in nine of ten, but about one magnetic run in fifty ended in another state."}, "notes": ["A learned potential took the relaxation's first steps, and DFT finished it. No distortion of lower symmetry was looked for, except any that an order of spins or orbitals brings, so the crystal may be unstable against one.", "The values with spin–orbit coupling rest on a further run, with no atom moved and the spins started along c. All the others leave it out. In our tests on six compounds, our DFT code and VASP differed by 0.01 eV per atom on average in the coupling's effect on the formation energy.", "The hull is built from a list of measured and predicted phases of these elements, in the same method. Most of those were relaxed by a learned potential and then loosely by DFT, which in a few left the potential's cell as it was.", "In our tests the cohesive energies of 22 transition metals missed by 0.4 eV per atom on average, and a compound carries its elements' errors in proportion.", "The states at the Fermi level are averaged over about 0.1 eV.", "A label such as Ba1 counts that element's sites, in the structure's order.", "The formation energy is relative to bcc Ba, fcc Pt and O₂ molecules.", "Our list of phases has no other structure of this formula, so none was compared.", "Without a U, r²SCAN can turn an insulating oxide or halide with moments into a metal.", "The magnetic orders were compared without spin–orbit coupling, which is strong on Pt, and can change which is lowest.", "r²SCAN can give a metal moments that are too large, or that the real one lacks, and can choose the wrong order."], "caution": "Some of these results are doubtful; see the notes after them.", "values": {"formation_energy_eV_per_atom": -2.17, "energy_above_hull_meV_per_atom": 88, "cohesive_energy_eV_per_atom": 5.06, "band_gap_eV": 0.0, "states_at_fermi_level_per_eV_per_atom": 0.74, "unenhanced_sommerfeld_coefficient_mJ_per_K2_per_mol_of_atoms": 1.75, "density_g_per_cm3": 7.08, "volume_Å3_per_atom": 17.89, "magnetic_order": "ferromagnetic", "kind_of_order_is_decided_in_this_method": true, "net_moment_μB_per_formula_unit": 2.0, "formation_energy_with_spin_orbit_eV_per_atom": -2.181, "band_gap_with_spin_orbit_eV": 0.0, "states_at_fermi_level_with_spin_orbit_per_eV_per_atom": 0.54, "dimensions_of_bonding": 3, "is_polar": false, "nearest_neighbours_Å": {"Pt–O": 1.93, "Ba–O": 2.62}, "neighbours": {"Ba1": "10 O (2 at 3.10 and 8 at 3.11 Å)", "Ba2": "8 O (2 at 2.62, 2 at 2.66 and 4 at 2.86 Å)", "Pt": "4 O at 1.93 Å [PtO₄ square]", "O1": "6 Ba (4 at 2.66 and 2 at 3.10 Å)", "O2": "1 Pt at 1.93 Å and 5 Ba (1 at 2.62, 2 at 2.86 and 2 at 3.11 Å)"}, "shortest_distances_of_other_pairs_Å": {"Ba–Ba": 3.55, "Ba–Pt": 3.57}, "lowest_mixture_of_other_formulas": [{"formula": "Ba5Pt2O9", "space_group": "P321", "share_of_atoms": 0.593, "formation_energy_eV_per_atom": -2.183, "structure_is_from": "the Materials Project"}, {"formula": "Ba4PtO6", "space_group": "R-3c", "share_of_atoms": 0.407, "formation_energy_eV_per_atom": -2.367, "structure_is_from": "the Materials Project"}], "energy_above_that_mixture_meV_per_atom": 88}, "structure": {"cell": {"a": 7.204, "c": 6.206}, "sites": [["Ba", "2a", 0, 0, 0], ["Ba", "4h", 0.1741, 0.6741, 0.5], ["Pt", "2d", 0, 0.5, 0], ["O", "2b", 0, 0, 0.5], ["O", "8k", 0.3641, 0.8641, 0.2163]], "relaxed_in": "r²SCAN", "before_relaxation": {"source": "a calculated one from the Alexandria database", "space_group": "P4/mbm", "cell": {"a": 7.331, "c": 6.257}, "sites": [["Ba", "2a", 0, 0, 0], ["Ba", "4h", 0.175, 0.675, 0.5], ["Pt", "2d", 0, 0.5, 0], ["O", "2b", 0, 0, 0.5], ["O", "8k", 0.3648, 0.8648, 0.218]]}}, "notes_on_the_results": {"notes": ["Through its 10 O, Ba1 shares faces with 8 Ba, edges with 4 Ba and 4 Pt, and corners with 10 Ba. Through its 8 O, Ba2 shares faces with 9 Ba, edges with 2 Pt, and corners with 6 Ba and 2 Pt. Through its 4 O, Pt shares edges with 8 Ba, and corners with 4 Ba.", "Spin–orbit coupling's change in the states at the Fermi level is so large that it may come from a sharp peak in the density of states, and is then unreliable."]}, "run_times": {"relaxation_and_ground_state": ["The learned potential PET-MAD, first guess at the structure, which DFT may not use (18 atoms): 17 s on 4 vCPUs (AMD EPYC).", "Our DFT code, r²SCAN single point, 4 runs (18 atoms): from 10 s (96 k-points, light settings) to 27 s (96 k-points, spin-polarised, light settings) on 4 vCPUs (AMD EPYC), summing to 75 s.", "Our DFT code, r²SCAN single point, 14 runs (spin-polarised): from 9 s (18 atoms, 150 k-points, light settings) to 2.3 min (72 atoms, 80 k-points) on 16 vCPUs (AMD EPYC), summing to 6.6 min.", "Our DFT code, r²SCAN relaxation, 3 runs (spin-polarised, 5 steps): from 20 s (18 atoms, 128 k-points) to 2.3 min (72 atoms, 30 k-points) on 16 vCPUs (AMD EPYC), summing to 3.5 min.", "Our DFT code, r²SCAN single point with band energies, 3 runs (18 atoms, 320 k-points, spin-polarised): from 21 s (bands at 26 k-points) to 24 s (bands at 98 k-points) on 16 vCPUs (AMD EPYC), summing to 68 s.", "Our DFT code, r²SCAN single point with density of states (18 atoms, 54 k-points, 432-point k-mesh for the density of states, spin-polarised): 18 s on 16 vCPUs (AMD EPYC).", "Our DFT code, r²SCAN+SOC single point with density of states (18 atoms, 54 k-points, 432-point k-mesh for the density of states): 42 s on 16 vCPUs (AMD EPYC).", "Together these used 3.4 vCPU-hours."]}}